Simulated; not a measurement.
{"film": "amorphous InGaZnO₄", "gas": "Ne", "method": "Plane-wave PAW DFT in VASP 6.6.1, at Γ, in fixed periodic cells with one neutral molecule or atom of the gas. The learned potential PET-MAD-S 1.6, with D3, proposed the sites and paths, and chose the optimiser's steps. Any structure here was then relaxed on r²SCAN+rVV10's own forces, with a cutoff of 400 eV and VASP's standard PAW datasets for most non-metals. Those settings also gave the vibrations, and leave multiple bonds such as N₂'s about 1% too long. Energies are single points at those structures, with more accurate datasets and a cutoff of 600 eV, in r²SCAN+rVV10, rev-vdW-DF2, PBE0-D3(BJ) and r²SCAN. The last lacks long-range dispersion, and any of them may prefer another site or path than the first's. Spin is assumed to be absent. Energies have no zero-point or thermal term, unless they say so.", "cells": "The film is modelled by 6 periodic cells, with no surface, which were chosen from 8 for a low energy and a wide gap. First the learned potential PET-MAD-S 1.6 quenched them from the melt at a median of about 60 K/ps, with springs to keep hot anions from pairing. r²SCAN, in an earlier build of our DFT code, then aged each by keeping whichever of over 100 local disturbances lowered it, and r²SCAN+rVV10 relaxed it to zero stress. This case tried 5 of them, with their atoms relaxed again in VASP.", "check_against_measurements": "This case has no verdict of its own. r²SCAN+rVV10's medians, with zero-point energy, were compared with measurements by marks that were set beforehand. For He, Ne, H₂, O₂, Ar and N₂ in plain, melt-quenched amorphous SiO₂ they're 0.07 eV from silica glass's heats of solution on average, and five bind too strongly. That passes the mark of 0.1 eV, but is 64% of their mean size, so it shows little more than that they're small. SiO₂ of ordinary density that was built by bond switching does the same.", "known_errors": "These are in r²SCAN+rVV10, with percentages of the values' mean size. A case's cells scatter by 0.12 eV (33%) on average, as a standard deviation, so a median of five is itself rough. In cells of 22 films, nearly all of light elements, eight k-points, relaxing at the final settings, or single points in a second code (our DFT code) each moved the value by at most 0.006 eV (under 2%) on average, as did eight copies of the cell with one molecule, in the learned potential. A harder search from another seed found a site more than 0.05 eV lower in 1 of 30 cells, by 0.38 eV (57% of that one).", "film_alone": {"atoms_in_a_cell": {"Ga": 15, "In": 15, "O": 60, "Zn": 15}, "density_g_per_cm3": 6.11, "median_gap_at_Γ_eV": {"r²SCAN+rVV10": 1.43, "rev-vdW-DF2": 0.98, "PBE0-D3(BJ)": 3.34, "r²SCAN": 1.48}}, "definitions": "A cell's energy of solution is that of moving one molecule or atom from the vacuum to the lowest site found in that cell, and is negative where it binds. The gas has to stay whole, with no new covalent bond, though it may bind to a metal's ion, and H₂O, NH₃, HF and H₂ to any cation. The potential relaxed it from dozens of starts in each cell, and r²SCAN+rVV10 from the lowest few of those. A real film also has rare sites that cells so small lack, which could hold the first of a gas more tightly. The gas's vibrations are harmonic, with the film held. One whose force constant is negative or under 0.05 eV/Å² is listed as soft, and is raised to that wherever it's used. The film's strain energy is that of its atoms as they stand, with the gas taken away, minus the relaxed film's. Two of the film's atoms count as bonded up to 0.33 Å beyond their covalent radii's sum, but not a metal to a metal, Si or Ge, nor two cations that only share an edge. A bond is listed as broken or made only if their distance also changes by more than 0.5 Å.", "cells_with_a_value": 5, "median_energy_of_solution_eV": {"r²SCAN+rVV10": 0.47, "rev-vdW-DF2": 0.69, "PBE0-D3(BJ)": 0.63, "r²SCAN": 0.62}, "methods_with_dispersion_agree": {"on_the_sign": true, "spread_eV": 0.22, "as_a_percent_of_r²SCAN+rVV10's": 47}, "r²SCAN+rVV10's_median_with_the_gas's_zero-point_energy_eV": 0.5, "by_cell": {"cell 1": {"energy_above_the_free_gas_eV": {"r²SCAN+rVV10": 0.48, "rev-vdW-DF2": 0.76, "PBE0-D3(BJ)": 0.63, "r²SCAN": 0.62}, "r²SCAN+rVV10": {"zero-point_energy_above_the_free_gas's_eV": 0.03, "gas's_wavenumbers_per_cm": [100, 150, 220], "nearest_contacts_Å": "Ne···O 2.58, Ne···O 2.58, Ne···O 2.65, Ne···In 2.74, Ne···O 2.80, Ne···Ga 2.80", "gas's_Bader_charge": -0.04, "from_its_centre_to_the_untouched_film's_nearest_atom_Å": 1.12, "film's_largest_move_Å": "In 1.75", "film's_strain_energy_eV": 0.4, "part_of_that_which_stays_once_the_film_is_relaxed_without_the_gas_eV": 0.38, "film's_bonds_changed": {"broken": {"In–O": 2, "Zn–O": 2}, "made": {"In–O": 2, "Zn–O": 2}}, "film's_atoms_within_4_Å_of_that_centre": "O 1.26 1.47 -1.70; O 1.26 -1.96 -1.10; O -1.97 0.54 1.69; In -0.51 2.13 1.65; O -2.65 -0.34 -0.82; Ga -2.42 -1.08 0.89; O 1.96 -0.62 1.94; O -1.23 -2.24 1.59; O -1.66 2.52 -0.06; O 1.45 2.64 0.80; In 2.20 -0.34 -2.28; Zn 2.37 1.23 1.89; In 2.59 -1.99 0.54; Ga -3.10 1.41 -0.29; Ga 0.22 -2.67 -2.44; Ga 0.15 2.13 -3.02; O -1.58 -2.21 -2.59; O -1.42 1.23 -3.26; O 0.89 1.72 3.30; Ga 2.29 2.89 -1.04; In -0.44 -3.80 0.54; O 3.77 -0.79 -0.84; O 0.78 -1.15 -3.71"}}, "cell 2": {"energy_above_the_free_gas_eV": {"r²SCAN+rVV10": 0.56, "rev-vdW-DF2": 0.84, "PBE0-D3(BJ)": 0.77, "r²SCAN": 0.72}, "r²SCAN+rVV10": {"zero-point_energy_above_the_free_gas's_eV": 0.04, "gas's_wavenumbers_per_cm": [90, 200, 300], "nearest_contacts_Å": "Ne···O 2.40, Ne···O 2.43, Ne···Zn 2.58, Ne···Zn 2.66, Ne···Zn 2.67, Ne···O 2.68", "gas's_Bader_charge": -0.06, "from_its_centre_to_the_untouched_film's_nearest_atom_Å": 2.15, "film's_largest_move_Å": "O 0.28", "film's_strain_energy_eV": 0.16, "film's_bonds_changed": "none", "film's_atoms_within_4_Å_of_that_centre": "O -0.38 1.91 1.41; O 0.72 -1.85 -1.40; Zn 1.02 2.36 0.27; Zn 2.29 -0.57 -1.23; Zn -2.47 -0.14 0.98; O 2.46 1.05 0.00; O -2.53 0.07 -0.94; O -1.40 -2.14 1.00; Zn 0.23 -2.72 0.25; In -1.32 -1.22 -2.14; O 1.42 -0.04 2.41; O 0.56 2.61 -1.63; O -1.64 -0.07 2.70; Ga -0.05 0.95 3.01; O -0.31 0.30 -3.32; Ga 1.10 1.48 -2.98; Ga 3.12 0.53 1.70; Ga -1.86 2.95 1.43; O 1.66 -3.02 1.63; Zn -1.23 -2.21 2.87; O 2.56 0.40 -2.84"}}, "cell 3": {"energy_above_the_free_gas_eV": {"r²SCAN+rVV10": 0.01, "rev-vdW-DF2": 0.22, "PBE0-D3(BJ)": 0.18, "r²SCAN": 0.17}, "r²SCAN+rVV10": {"zero-point_energy_above_the_free_gas's_eV": 0.03, "gas's_wavenumbers_per_cm": [90, 130, 200], "nearest_contacts_Å": "Ne···O 2.62, Ne···Zn 2.65, Ne···O 2.69, Ne···O 2.75, Ne···O 2.79, Ne···O 2.86", "gas's_Bader_charge": -0.04, "from_its_centre_to_the_untouched_film's_nearest_atom_Å": 2.53, "film's_largest_move_Å": "O 0.11", "film's_strain_energy_eV": 0.03, "film's_bonds_changed": "none", "film's_atoms_within_4_Å_of_that_centre": "O -2.15 0.33 1.47; Zn -0.73 -1.24 -2.23; O 2.62 -0.34 -0.49; O 1.17 2.45 -0.43; O -1.26 -2.01 1.47; O 0.80 -0.07 -2.75; Ga -2.78 -1.14 0.45; Zn 1.08 1.81 -2.28; O -2.43 -1.47 -1.36; O 0.28 1.12 2.95; In 0.46 2.74 1.59; O -0.28 -2.97 -1.23; Ga 2.70 -1.53 0.92; Ga -0.13 -3.18 0.62; In -1.01 -0.53 3.05; Ga 2.41 -0.87 -2.25; Zn 2.92 1.83 0.22; O 2.35 -0.67 2.51; O -1.18 3.28 0.42; O 1.71 -3.09 0.87; O -2.23 1.14 -2.95; O 2.56 2.10 2.15"}}, "cell 4": {"energy_above_the_free_gas_eV": {"r²SCAN+rVV10": 0.47, "rev-vdW-DF2": 0.69, "PBE0-D3(BJ)": 0.66, "r²SCAN": 0.62}, "r²SCAN+rVV10": {"zero-point_energy_above_the_free_gas's_eV": 0.03, "gas's_wavenumbers_per_cm": [90, 120, 290], "nearest_contacts_Å": "Ne···O 2.42, Ne···O 2.50, Ne···In 2.57, Ne···O 2.70, Ne···Ga 2.78, Ne···O 2.78", "gas's_Bader_charge": -0.05, "from_its_centre_to_the_untouched_film's_nearest_atom_Å": 2.09, "film's_largest_move_Å": "O 0.34", "film's_strain_energy_eV": 0.2, "film's_bonds_changed": "none", "film's_atoms_within_4_Å_of_that_centre": "O 2.13 -0.23 -1.12; O -1.97 -0.11 1.53; In -2.16 -1.38 -0.21; O 0.12 2.26 -1.47; Ga 1.83 1.57 -1.38; O 0.83 -0.92 2.49; O 0.41 2.04 1.99; Ga -1.24 1.30 2.40; Zn 2.44 -1.65 0.70; O -2.86 0.32 -1.24; O 0.02 -0.30 -3.13; Ga -0.67 1.38 -2.88; Ga 1.71 -1.05 -2.71; O 1.24 -3.14 -0.12; O -1.39 -2.89 1.22; Zn 1.94 0.82 2.75; O -1.69 -2.30 -2.08; In -1.02 -1.51 3.04; Zn -0.18 -3.30 -1.36; O 2.90 2.46 -0.17; In -3.48 1.69 0.21; O 3.40 -0.36 1.87"}}, "cell 5": {"energy_above_the_free_gas_eV": {"r²SCAN+rVV10": 0.28, "rev-vdW-DF2": 0.51, "PBE0-D3(BJ)": 0.48, "r²SCAN": 0.44}, "r²SCAN+rVV10": {"zero-point_energy_above_the_free_gas's_eV": 0.03, "gas's_wavenumbers_per_cm": [100, 200, 230], "nearest_contacts_Å": "Ne···Zn 2.47, Ne···O 2.61, Ne···O 2.64, Ne···O 2.67, Ne···In 2.71, Ne···O 2.71", "gas's_Bader_charge": -0.06, "from_its_centre_to_the_untouched_film's_nearest_atom_Å": 2.39, "film's_largest_move_Å": "O 0.19", "film's_strain_energy_eV": 0.06, "film's_bonds_changed": "none", "film's_atoms_within_4_Å_of_that_centre": "Zn 1.15 0.99 -1.94; O -2.33 -0.75 -0.89; O 1.11 -0.48 2.35; O 0.62 -2.58 0.25; In -1.43 -2.30 0.16; O 2.30 1.39 -0.36; O -0.57 2.45 -1.03; In 1.89 1.37 1.78; O -0.17 1.85 2.33; O -2.04 -1.14 1.93; Zn -0.64 -0.12 3.02; In -2.15 1.20 -1.98; In -1.47 2.68 0.95; Ga 1.57 -2.15 1.82; O -0.58 0.57 -3.19; O -3.06 1.78 -0.12; O 0.54 -2.44 -2.58; In -3.49 0.07 0.96; O 3.34 -1.13 -1.00; Ga 0.01 -1.14 -3.77; Zn 2.44 -1.89 -2.47; O 1.87 -0.11 -3.48"}}}, "run_times": ["r²SCAN+rVV10 relaxation and vibrations of the free gas, in VASP (1 atoms): 50 s on 16 vCPUs (AMD EPYC).", "single points in r²SCAN+rVV10, then rev-vdW-DF2, then r²SCAN, then PBE0-D3(BJ), in VASP, 16 runs (1 to 106 atoms): 209 to 18,690 s each on 16 vCPUs (AMD EPYC, Intel Xeon).", "r²SCAN+rVV10 relaxation of the film alone, in VASP, 10 runs (105 atoms): 602 to 3,823 s each on 16 vCPUs (AMD EPYC, Intel Xeon).", "the search for sites and paths with the learned potential PET-MAD-S 1.6, 5 runs (106 atoms): 4,073 to 9,261 s each on 16 vCPUs (AMD EPYC, Intel Xeon).", "r²SCAN+rVV10 relaxation of the gas at a site, in VASP, 16 runs (106 atoms): 555 to 2,054 s each on 16 vCPUs (AMD EPYC, Intel Xeon).", "r²SCAN+rVV10 search for the saddle at a top, in VASP, 53 runs (106 atoms): 848 to 14,547 s each on 16 vCPUs (AMD EPYC, Intel Xeon).", "r²SCAN+rVV10 relaxations from both sides of the highest top, in VASP, 5 runs (106 atoms): 2,764 to 10,801 s each on 16 vCPUs (AMD EPYC, Intel Xeon).", "single points in r²SCAN+rVV10, in VASP, 10 runs (105 atoms): 1,297 to 3,281 s each on 16 vCPUs (AMD EPYC, Intel Xeon).", "r²SCAN+rVV10 vibrations of the gas in the held film, in VASP, 10 runs (106 atoms): 1,053 to 2,583 s each on 16 vCPUs (AMD EPYC).", "a relaxation of the film alone, in VASP, with no result as it passed its time limit: 21,604 s on 16 vCPUs (AMD EPYC).", "r²SCAN+rVV10 relaxation of the film alone, in VASP (105 atoms): 4,009 s on 32 vCPUs (AMD EPYC)."]}